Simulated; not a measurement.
{"formula": "Zn4P6N12S", "space_group": "I-43m", "property": "piezoelectric response", "method": {"name": "r²SCAN, from the Berry phases and stresses of strained cells, the Born charges and the vibrations at Γ, at 0 K", "program": "dft", "known_error": "In our tests of r²SCAN on three crystals like wurtzite, d₃₃ was 2 to 20% from the measured one, and a soft crystal's coefficients, or those whose electrons' and atoms' parts largely cancel, can be much further off."}, "notes": ["The coefficients are the independent ones of one domain, in Voigt's notation, with x along a and y in the plane of a and b. e is for a held strain, and d for a free crystal.", "The remaining notes are on the crystal's structure and ground state.", "The gap in r²SCAN is typically 20 to 30% too narrow, by our tests."], "caution": "Some of these results are doubtful; see the notes after them.", "values": {"largest_longitudinal_e_C_per_m2": 0.13, "largest_longitudinal_d_pC_per_N": 0.6, "largest_shear_d_pC_per_N": 1.1, "size_of_hydrostatic_d_pC_per_N": 0.0, "largest_longitudinal_g_mV_m_per_N": 8.9, "largest_thickness_coupling_k2_percent": 0.1, "largest_shear_thickness_coupling_k2_percent": 0.2, "largest_clamped_film_e31f_C_per_m2": 0.11, "largest_harvesting_figure_GPa": 0.2, "e_C_per_m2": {"e14": 0.11}, "d_pC_per_N": {"d14": 1.1}, "elastic_constants_GPa": {"C11": 256, "C12": 121, "C44": 103}}, "structure": {"cell": {"a": 8.177}, "sites": [["Zn", "8c", 0.1658, 0.1658, 0.1658], ["P", "12d", 0.25, 0.5, 0], ["N", "24g", 0.1402, 0.1402, 0.41], ["S", "2a", 0, 0, 0]], "relaxed_in": "r²SCAN", "starting_structure": "a calculated one from the Materials Project"}, "ground_state": {"method": "r²SCAN", "program": "dft", "energy_above_hull_meV_per_atom": 0, "magnetic_order": "none"}, "notes_on_the_results": {"notes": ["The longitudinal e is largest in size along [111], at +0.13 C/m². Of that, −0.37 comes from the electrons with the atoms held, and +0.50 from the atoms' shifts, to which the vibration at 1028 cm⁻¹ (83% N and 17% P, by kinetic energy) gives +0.58.", "A plate's most nearly longitudinal thickness vibration has a coupling k² of up to 0.1%, with the plate's normal along [111]. Along it, the static permittivity with the cell held is 8.1, and the stiffness against stretching is 304 GPa. A shear thickness vibration's k² is up to 0.2%, with the normal along [110].", "In a film that its substrate holds in the plane, the transverse coefficient e₃₁,f, which is the charge on its faces for a stretch in the plane, is up to 0.11 C/m² in size, with the film's normal along [001]. The harvesting figure e₃₁,f²/ε is up to 0.2 GPa, with the normal along [001], where the film's relative permittivity is 8.1.", "In size, the largest longitudinal d is 0.6 pC/N, along [111]. The largest voltage coefficient g of a plate with electrodes on its faces, which is d over the free crystal's permittivity, both along its normal, is 8.9 mV m/N, along [111]. The largest shear coefficient of any cut is 1.1 pC/N in size, with the field along [001], and the shear in the plane normal to the field. The crystal isn't polar, so an equal pressure on all sides gives no polarisation.", "The electrons' and the atoms' parts largely cancel, so e and the figures that follow from it are rough."]}, "run_times": {"this_property": ["r²SCAN DFPT Γ-point phonons, permittivity and Born charges with their ground state (23 atoms, 32 k-points, 128-point k-mesh for the field's response in a reduced basis): 3.9 min on 16 vCPUs (Intel Xeon).", "r²SCAN single point with Berry-phase polarisation, 3 runs (23 atoms, 4×4×4 k-mesh): 29 to 47 s each on 4 vCPUs (AMD EPYC), summing to 2.0 min.", "Together these used 70 vCPU-minutes."]}}